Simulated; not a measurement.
{"formula": "Zn2Sn2As3N", "space_group": "C2", "property": "point defect", "of": {"defect": "N vacancy"}, "method": {"name": "r²SCAN supercell at one k-point, searched from several starting structures in PBEsol, corrected for its size, and set against HSE06's band edges", "program": "VASP 6.6.1, with our DFT code for the band edges and the permittivity, and pydefect 0.10.1 for the correction", "known_error": "Seven anion vacancies' levels were 0.6 eV from measured ones on average; formation energies were 0.5 eV off for Schottky and Frenkel pairs, nearly all in halides, and a like calculation of neutral oxygen vacancies was 0.8 eV off; those tests had no host whose gap r²SCAN closes."}, "notes": ["The values leave out spin–orbit coupling."], "caution": "Some of these results are doubtful; see the notes after them.", "structure": {"cell": {"a": 12.356, "b": 5.621, "c": 5.576, "beta": 116.45}, "sites": [["Zn", "4c", 0.1066, 0, 0.8103], ["Sn", "4c", 0.1169, 0.4271, 0.3949], ["As", "2a", 0, 0.7284, 0], ["As", "4c", 0.2488, 0.7098, 0.7829], ["N", "2b", 0, 0.2142, 0.5]], "relaxed_in": "r²SCAN", "starting_structure": "a calculated one from the Open Quantum Materials Database"}, "values": {"host_band_gap_eV": 0.28, "stable_charges": [1, 0], "further_charges_may_be_stable": true, "transition_levels": [{"charges": "+1/0", "above_valence_band_eV": 0.28, "below_conduction_band_eV": 0.0, "kind": "shallow donor"}], "formation_energy_with_fermi_level_at_valence_band_top_eV": {"+1": 0.11, "0": 0.39}, "formation_energy_with_fermi_level_in_mid_gap_eV": 0.25, "growth_for_these_energies": {"chemical_potentials_from_elements_at_0_K_eV": {"N": -0.16}, "in_equilibrium_with": ["the phases into which the crystal would decompose, in its place", "elemental Sn", "solid ZnSnAs₂ from the Materials Project", "solid ZnSnN₂ from the Materials Project", "solid Zn₃As₂ from the Materials Project"]}}, "ground_state": {"method": "r²SCAN", "program": "our DFT code", "energy_above_hull_meV_per_atom": 92, "magnetic_order": "none"}, "notes_on_the_results": {"notes": ["Charges from +3 to +1 were calculated, in a supercell of 48 atoms whose images lie 10.5 Å apart. There, at one mean-value k-point, away from Γ, VASP relaxed six defect structures with PBEsol, and then, with r²SCAN, the best at each charge that the defect held. A relaxation stops, often at its first step in the second functional, once it is predicted to gain under 4 meV more in the first or 8 meV in the second, and that gain is counted. One that runs out of steps may have up to 50 meV left. The size correction (after Kumagai and Oba) uses a static permittivity of 16 to 21 by axis, from our DFT code's perturbation theory with r²SCAN. That functional gives this crystal next to no gap, so the permittivity is a rough one, from a coarse k-mesh that avoids the points of high symmetry.", "Aligned by the mean electrostatic potential, HSE06's valence-band top lies 0.20 eV below r²SCAN's, and its conduction-band bottom 0.08 eV above r²SCAN's, whose gap is 0.00 eV with the supercell's settings. Since its bands meet or nearly do, r²SCAN's edges needn't be the same states as HSE06's, so whatever rests on them is rough. Unless it is said below, a deep level stays put while those edges move, so its depth changes by that edge's shift.", "The level (+1/0) is shallow: no supercell had that charge, and a hydrogen-like model with a calculated band mass of 0.072 free-electron masses binds it by under 0.01 eV.", "At a charge of +1, its 2 nearest Zn (at first 2.04 Å away) move about 0.65 Å outwards, and its 2 nearest Sn (at first 2.15 Å away) move about 0.2 Å inwards.", "By these energies the crystal can't form from N₂ at 1000 K and 1 bar (−1.03 eV for N), so, of the growths that its competing phases allow, the one that needs the least of that gas is taken, whether or not it is the best. These energies put the crystal 92 meV per atom above its competing phases of other formulas, so it is taken as level with them, which narrows the chemical potentials' range or fixes them.", "No run was made at a charge of 0, so a deeper state there isn't ruled out. No run was made at a negative charge, since the search stops where PBEsol shows no level of the defect's own for more electrons, so such a state isn't ruled out.", "No growth is in equilibrium with so unstable a crystal. Its own atoms' chemical potentials are on average 0.09 eV higher than those that are used, and one element's may be many times that, which would shift the formation energies, but not the levels.", "With so narrow a gap in r²SCAN the bands are far from parabolic, so the band mass is rough, and so is a shallow level's depth.", "The remaining notes are on the crystal's structure and ground state.", "The ground state's bands, in r²SCAN, touch or overlap only slightly, and that functional can close a real gap."]}, "run_times": {"this_property": ["Our DFT code, r²SCAN single point (8 atoms, 48 k-points): 9 s on 4 vCPUs (Intel Xeon Platinum 8488C).", "Our DFT code, HSE06 single point with band energies, 3 runs (8 atoms, 5×5×5 k-mesh): from 2.7 min (bands at 2 k-points) to 3.3 min (bands at 5 k-points) on 16 vCPUs (AMD EPYC), summing to 9.0 min.", "Our DFT code, r²SCAN single point with band energies (8 atoms, 135 k-points, bands at 4 k-points): 19 s on 4 vCPUs (Intel Xeon Platinum 8488C).", "Our DFT code, r²SCAN DFPT permittivity and Born charges with their ground state (8 atoms, 48 k-points): 7.2 min on 4 vCPUs (AMD EPYC).", "Our DFT code, r²SCAN DFPT Γ-point phonons with their ground state (8 atoms, 48 k-points): 38 min on 4 vCPUs (Intel Xeon 6975P-C).", "pydefect, finite-size charge corrections, 7 runs: 2 to 3 s each on 4 vCPUs (AMD EPYC), summing to 15 s.", "Its runs, timed or not, include those on the perfect crystal, and any on an element, but not those behind its hull of competing phases."]}}